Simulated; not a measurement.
{"formula": "BaCaTe2", "space_group": "P6_3/mmc", "property": "spin–orbit splittings at the band edges", "method": {"name": "r²SCAN with spin–orbit coupling", "program": "dft", "known_error": "In our tests on 11 semiconductors with no atom heavier than tellurium, r²SCAN's split-off energies were typically 5% under the measured ones (in Carrier and Wei, arXiv:cond-mat/0403409), while its gaps are usually too narrow, and its spin splittings have had only one test against measurement (Sakano et al., arXiv:1205.3005)."}, "notes": ["The bands, and so the gap, were made self-consistent with spin–orbit coupling, with no atom moved.", "The crystal has an inversion, which with time reversal keeps every level twofold, so no band's spins are split.", "The remaining notes are on the crystal's structure and ground state.", "The gap in r²SCAN+rVV10 is typically 20 to 30% too narrow, by our tests.", "With spin–orbit coupling a gap in r²SCAN+rVV10 is usually too narrow, so it needn't be nearer the real one than the gap without."], "caution": "The crystal's structure or ground state is in some doubt; see the notes after the results.", "structure": {"cell": {"a": 4.653, "c": 15.819}, "sites": [["Ba", "2c", "1/3", "2/3", 0.25], ["Ca", "2a", 0, 0, 0], ["Te", "4f", "1/3", "2/3", 0.6113]], "relaxed_in": "r²SCAN+rVV10", "starting_structure": "a calculated one from the Alexandria database"}, "values": {"r²SCAN_gap_without_the_coupling_eV": 1.67, "r²SCAN_gap_with_the_coupling_eV": 1.54, "valence_top_at": "Γ", "conduction_bottom_at": "M", "valence_spin_splitting_meV": 0, "valence_spin_splitting_coefficient_α_eV_Å": 0, "conduction_spin_splitting_meV": 0, "conduction_spin_splitting_coefficient_α_eV_Å": 0}, "ground_state": {"method": "r²SCAN+rVV10", "program": "dft", "energy_above_hull_meV_per_atom": 52, "magnetic_order": "none"}, "notes_on_the_results": {"notes": ["Without the coupling, neither edge is a threefold level that lies clear of the other bands, so no split-off energy is given.", "The remaining notes are on the crystal's structure and ground state.", "Another structure of this formula, one from Alexandria in space group R-3m, lies 27 meV per atom below the crystal."]}, "run_times": {"this_property": ["r²SCAN single point, 2 runs (8 atoms): 8 s (50 k-points) and 11 s (192 k-points) on 4 vCPUs (AMD EPYC).", "r²SCAN single point with band energies, 2 runs (8 atoms, 50 k-points): 13 s (bands at 29 k-points) and 15 s (bands at 44 k-points) on 4 vCPUs (AMD EPYC).", "r²SCAN+SOC single point with band energies (8 atoms, 50 k-points, with a search for the band edges over many further k-points): 10 s on 16 vCPUs (AMD EPYC).", "Together these used 5.8 vCPU-minutes."]}}